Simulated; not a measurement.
{"formula": "YMg3Ni8", "space_group": "R3m", "property": "electric field gradients and quadrupole couplings", "method": {"name": "r²SCAN", "program": "our DFT code", "known_error": "In our tests on 74 crystals, 83 quadrupole couplings of various elements lay typically 10% from the measured ones, and within 25% four times in five, though small ones can be far off."}, "notes": ["The gradients are for atoms at rest. Vzz is the tensor's principal value of largest size. A coupling is the size of eQVzz/h, for the isotope's tabulated quadrupole moment Q (Stone, IAEA, INDC(NDS)-0833, 2021). A site's number counts its element's sites in the structure's order.", "The gradient at Ni1, Ni2, Ni3 and Ni4 is less sure than the known error says. In our repeats of gradients over 0.3 × 10²¹ V/m² that passed our other checks, our DFT code's and VASP's sizes differed by over a quarter at 17 of 48 sites of Ni and 12 of 44 of Ir, against 4% of all others."], "caution": "Some of these results are doubtful; see the notes after them.", "structure": {"cell": {"a": 4.835, "c": 23.83}, "sites": [["Y", "3a", 0, 0, 0], ["Mg", "3a", 0, 0, 0.1281], ["Mg", "3a", 0, 0, 0.4974], ["Mg", "3a", 0, 0, 0.6175], ["Ni", "3a", 0, 0, 0.311], ["Ni", "3a", 0, 0, 0.8119], ["Ni", "9b", 0.1665, 0.8335, 0.397], ["Ni", "9b", 0.1681, 0.8319, 0.8936]], "relaxed_in": "r²SCAN", "starting_structure": "a calculated one from the Alexandria database"}, "values": {"sites": {"Y": {"Vzz_1e21_V_per_m2": -0.82, "asymmetry": 0.0}, "Mg1": {"Vzz_1e21_V_per_m2": -0.17, "asymmetry": 0.0, "Vzz_axis": "along c (towards a neighbouring Y)", "isotope": "25Mg", "quadrupole_coupling_size_MHz": 0.817, "highest_NQR_line_MHz": 0.245}, "Mg2": {"Vzz_1e21_V_per_m2": 0.02}, "Mg3": {"Vzz_1e21_V_per_m2": 0.51, "asymmetry": 0.0, "Vzz_axis": "along c (towards a neighbouring Mg)", "isotope": "25Mg", "quadrupole_coupling_size_MHz": 2.44, "highest_NQR_line_MHz": 0.731}, "Ni1": {"Vzz_1e21_V_per_m2": -3.56, "asymmetry": 0.0, "isotope": "61Ni", "quadrupole_coupling_size_MHz": 13.9, "highest_NQR_line_MHz": 6.96}, "Ni2": {"Vzz_1e21_V_per_m2": -1.45, "asymmetry": 0.0, "isotope": "61Ni", "quadrupole_coupling_size_MHz": 5.69, "highest_NQR_line_MHz": 2.84}, "Ni3": {"Vzz_1e21_V_per_m2": -2.93, "asymmetry": 0.12, "isotope": "61Ni", "quadrupole_coupling_size_MHz": 11.5, "highest_NQR_line_MHz": 5.76}, "Ni4": {"Vzz_1e21_V_per_m2": -2.43, "asymmetry": 0.05, "isotope": "61Ni", "quadrupole_coupling_size_MHz": 9.52, "highest_NQR_line_MHz": 4.76}}}, "ground_state": {"method": "r²SCAN", "program": "our DFT code", "energy_above_hull_meV_per_atom": 15, "magnetic_order": "none", "kind_of_order_is_decided_in_this_method": false}, "notes_on_the_results": {"notes": ["At Y, Ni1, Ni2, Ni3 and Ni4, a coarser mesh of k-points may change the gradient by up to a quarter, or by 0.04 × 10²¹ V/m² where it is small.", "At Mg2 the asymmetry comes out as 0.00, with Vzz along c (towards a neighbouring Mg), and 25Mg's coupling and highest NQR line as 0.114 and 0.034 MHz. Only Vzz is given as a value, and it shows only that the gradient is near zero, since in a metal so small a one may be mostly the k-mesh's noise.", "The remaining notes are on the crystal's structure and ground state.", "The magnetic order is undecided, since the lowest states are too close to rank with confidence."]}, "run_times": {"this_property": ["Our DFT code, r²SCAN single point with electric field gradients (12 atoms, 1,323 k-points): 25 s on 16 vCPUs (AMD EPYC).", "Our DFT code, r²SCAN single point with electric field gradients (12 atoms, 500 k-points): 49 s on 4 vCPUs (AMD EPYC).", "Together these used 9.9 vCPU-minutes."]}}